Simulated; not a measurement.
{"material": "amorphous SiO₂/largely crystalline HfO₂ with an oxide layer of 75% Ti and 25% Hg", "family": "dipole layers between amorphous silica and largely crystalline hafnia", "design": {"dopant": "Ti", "codopant": "Hg", "share": 25}, "added_cations_1e14_per_cm2": {"Hg": 1.81, "Ti": 5.44}, "method": "Learned potentials made this structure. NEP89 quenched the two films, and PET-MAD relaxed them, and then, with every mass set to 25 u, melted the middle of the stack at 5000 K, held it at 3200 K for 4.5 ps, cooled it to 1400 K in 9 ps and then to 100 K, and relaxed it. r²SCAN at 500 eV (PAW, Γ point, dipole correction) then relaxed it for up to 12 steps, towards 0.12 eV/Å. Atoms tagged 0 stayed where the potentials put them, and those tagged 2 moved as one body. The undoped stacks' and crystalline oxides' values were calculated beforehand in the DFT code, with the same PAW files. A threshold shift is the vacuum step of a blank, which is the same stack with a layer of HfO₂, less this stack's.", "check_against_measurements": "This method missed its check: for six elements, differences between mean shifts were 0.32 V off, where 0.25 was allowed and predicting no change gives 0.44. That supports a large change's direction, and not its size. The other quantities are unchecked. No measured shift was compared for Hg. Measured with Ti alone, in other stacks: about +0.25 V for 1 nm of its oxide (Maeng et al., Applied Physics Letters 96, 082905, 2010).", "limits": "There is no silicon channel, gate metal or fixed charge, and the layer was put at the interface by hand. The potentials have no explicit long-range electrostatics. PET-MAD's energies favour large dipoles more than r²SCAN's do, so it probably exaggerates differences between layers. The slab's free faces can set its gap. The melt's height is fixed by an assumed volume for each oxide, which the added thickness mostly repeats.", "note": "This is one small glass. Its step scatters from glass to glass by 0.6 to 1.2 V, depending on the layer, so only the mean of many is a prediction. A state's shares are as the DFT code divides it among the atoms, and another division would give other shares.", "zero_of_the_shifts": "The blank only adds HfO₂ to HfO₂, which should shift nothing, yet its vacuum step lies 0.26 ± 0.05 V from that of the stack with no layer, for an unknown cause. So the zero of these shifts is unsure by about that much, and those from the blank were mostly more negative than the measured ones.", "threshold_shift_of_all_cells_V": {"mean": -0.39, "standard_error": 0.068, "cells": 112, "mean_from_the_stack_with_no_layer": -0.12}, "r2SCAN": {"vacuum_step_hafnia_less_silica_eV": -0.29, "slab_gap_eV": 1.733, "highest_filled_state_shares": {"O": 0.3, "Si": 0.03, "Hf": 0.0, "Ti": 0.0, "Hg": 0.67}, "lowest_empty_state_shares": {"O": 0.66, "Si": 0.01, "Hf": 0.04, "Ti": 0.11, "Hg": 0.19}, "threshold_shift_V": -1.337, "largest_force_left_eV_per_angstrom": 1.107, "dopants": {"Hg": {"effective_coordination_number": 5.56, "oxygen_bond_angstrom": 2.558, "share_of_its_oxygens_on_Si": 0.92, "share_of_its_oxygens_on_Hf": 0.08}, "Ti": {"effective_coordination_number": 4.17, "oxygen_bond_angstrom": 1.853, "share_of_its_oxygens_on_Si": 0.36, "share_of_its_oxygens_on_Hf": 0.59}}, "Si_O_Si_bridges": 43, "oxygens_on_one_Si": 10, "O_O_bonds": 0}, "structure_from_the_learned_potentials": {"cell_angstrom": [10.5, 10.5, 29.0], "elements": "O O O Si O Si Si Si O O O O O O Si O Si Si O O O O O O Si O Si O O Si Si Si O Si O O O Si Si O O O O O O O O Si O O O Si O Si O O O O O O Si O Si O Si O Si O Si O Si O O O O O O O Hf O O O O O O Hf Hf Hf O Hf O Hf O O Hf O O O O O O O O O O Hf O O Hf O O O O Hf O Hf Hf O O O O Hf O Hf O O Hf O O O Hf Hf O O Hf Hf Hf Hf O Hf Hf O O Hf O Ti O O O Ti O O O O Ti Ti O O Ti O O O O Hg Hg Ti", "tags": "1010001111111110011110001100010101011111001110111010111000000010011100001121121121221222111112221212112112221122111122222121122111112122222122211111111111111111111111", "positions_angstrom": [[6.223, 7.652, 11.349], [4.009, 0.845, 5.797], [1.013, 1.644, 12.053], [4.506, 9.771, 5.912], [3.148, 3.468, 6.264], [2.521, 4.906, 6.86], [3.812, 4.716, 9.7], [9.02, 2.996, 9.294], [3.771, 7.688, 16.3], [0.189, 7.578, 13.182], [9.717, 3.367, 12.865], [8.42, 0.343, 14.412], [3.388, 5.634, 10.974], [8.363, 8.263, 9.69], [6.056, 0.44, 11.013], [4.399, 2.02, 8.157], [7.486, 9.611, 6.103], [3.943, 1.902, 9.774], [5.189, 10.052, 12.042], [3.01, 0.774, 10.525], [7.257, 8.977, 13.216], [7.993, 0.663, 5.962], [10.472, 0.589, 6.346], [8.596, 8.468, 5.689], [5.806, 8.645, 12.567], [7.555, 5.792, 10.085], [9.773, 7.464, 6.244], [3.448, 8.718, 5.2], [9.188, 4.302, 8.374], [2.329, 0.687, 12.059], [3.411, 1.947, 6.859], [10.257, 6.914, 14.642], [0.634, 7.739, 5.355], [0.397, 3.105, 11.792], [2.069, 1.305, 7.517], [1.737, 9.647, 12.232], [10.404, 7.976, 15.803], [8.209, 10.242, 12.91], [2.829, 5.038, 12.433], [7.65, 3.176, 10.106], [2.666, 6.396, 6.152], [0.243, 10.16, 8.742], [9.64, 9.835, 12.302], [3.136, 3.272, 10.026], [1.419, 4.337, 12.028], [9.349, 5.873, 6.172], [6.031, 10.021, 9.681], [0.356, 8.785, 12.105], [0.244, 8.24, 10.548], [8.902, 1.745, 8.24], [5.343, 1.823, 10.609], [9.834, 4.478, 6.885], [5.402, 4.519, 9.596], [6.729, 4.44, 10.516], [10.28, 2.979, 10.292], [1.863, 9.152, 7.04], [10.144, 7.732, 7.821], [6.03, 9.548, 5.33], [9.42, 3.087, 6.08], [0.948, 4.583, 7.034], [9.185, 1.55, 6.64], [3.348, 5.159, 8.218], [7.022, 7.293, 9.991], [7.209, 9.273, 7.666], [2.166, 7.961, 5.926], [7.498, 0.661, 11.742], [9.946, 8.656, 9.179], [8.673, 6.275, 14.484], [1.078, 0.036, 7.402], [4.611, 9.432, 7.509], [5.838, 8.989, 8.464], [5.655, 7.423, 8.852], [5.494, 5.786, 14.637], [0.496, 6.108, 17.919], [1.705, 4.297, 23.747], [6.612, 8.17, 15.732], [6.048, 9.532, 17.897], [4.144, 0.788, 23.797], [9.812, 0.866, 18.457], [9.403, 3.423, 15.869], [1.74, 2.55, 21.791], [6.358, 0.898, 16.24], [1.704, 0.796, 23.744], [6.957, 7.791, 23.748], [0.801, 0.84, 20.08], [5.582, 4.291, 22.274], [0.334, 4.293, 22.272], [8.25, 6.04, 23.372], [0.447, 4.282, 20.198], [7.048, 2.372, 19.643], [3.605, 1.131, 16.199], [1.654, 5.861, 19.599], [2.88, 3.956, 15.685], [4.147, 4.29, 23.798], [5.582, 0.789, 22.275], [9.395, 0.792, 23.8], [6.869, 4.812, 16.701], [1.742, 9.541, 21.79], [8.635, 8.398, 19.266], [9.398, 4.292, 23.797], [8.759, 10.123, 17.144], [0.571, 7.745, 20.094], [9.713, 2.544, 21.982], [2.907, 7.53, 19.376], [0.565, 9.636, 18.153], [8.248, 9.539, 23.373], [9.718, 9.545, 21.984], [4.465, 2.539, 21.984], [7.139, 9.45, 19.725], [8.29, 2.361, 18.005], [6.992, 6.042, 21.788], [9.716, 6.042, 21.978], [3.502, 2.103, 18.91], [4.425, 4.168, 18.757], [0.565, 2.417, 17.947], [1.073, 3.995, 16.504], [8.247, 2.541, 23.375], [4.467, 9.538, 21.982], [6.993, 9.536, 21.791], [6.957, 4.294, 23.744], [1.706, 7.79, 23.741], [4.662, 0.83, 17.819], [1.743, 6.038, 21.785], [9.988, 7.827, 17.875], [7.455, 3.763, 14.336], [4.467, 6.039, 21.981], [0.331, 0.795, 22.274], [2.258, 4.362, 18.131], [3.145, 4.418, 20.282], [5.905, 4.022, 20.134], [1.838, 9.352, 19.654], [1.768, 2.784, 19.631], [9.398, 7.79, 23.794], [5.832, 0.814, 19.978], [0.334, 7.791, 22.269], [5.585, 7.789, 22.274], [2.998, 6.039, 23.37], [2.997, 2.541, 23.373], [4.147, 7.789, 23.798], [7.171, 2.941, 16.313], [2.998, 9.538, 23.372], [6.99, 2.54, 21.792], [6.954, 0.79, 23.744], [4.548, 7.892, 18.297], [0.378, 5.396, 14.919], [9.193, 4.317, 14.331], [3.865, 3.926, 13.02], [5.681, 8.065, 20.065], [8.44, 0.726, 19.914], [7.295, 6.432, 15.914], [8.359, 6.871, 17.176], [5.259, 2.868, 14.968], [4.691, 8.141, 13.558], [4.824, 5.965, 18.138], [3.342, 2.309, 14.882], [4.03, 6.94, 14.723], [1.312, 2.317, 15.188], [2.756, 6.213, 13.539], [7.203, 9.824, 16.296], [5.757, 2.684, 17.943], [3.511, 9.836, 18.612], [3.191, 1.184, 13.314], [6.378, 4.439, 12.061], [3.013, 8.231, 9.883], [10.288, 1.095, 14.83], [5.612, 4.183, 13.735]]}, "structure_after_r2SCAN": {"cell_angstrom": [10.5, 10.5, 29.0], "elements": "O O O Si O Si Si Si O O O O O O Si O Si Si O O O O O O Si O Si O O Si Si Si O Si O O O Si Si O O O O O O O O Si O O O Si O Si O O O O O O Si O Si O Si O Si O Si O Si O O O O O O O Hf O O O O O O Hf Hf Hf O Hf O Hf O O Hf O O O O O O O O O O Hf O O Hf O O O O Hf O Hf Hf O O O O Hf O Hf O O Hf O O O Hf Hf O O Hf Hf Hf Hf O Hf Hf O O Hf O Ti O O O Ti O O O O Ti Ti O O Ti O O O O Hg Hg Ti", "tags": "1010001111111110011110001100010101011111001110111010111000000010011100001121121121221222111112221212112112221122111122222121122111112122222122211111111111111111111111", "positions_angstrom": [[6.463, 7.724, 11.425], [4.009, 0.845, 5.797], [1.047, 1.57, 11.934], [4.506, 9.771, 5.912], [3.148, 3.468, 6.264], [2.521, 4.906, 6.86], [3.872, 4.646, 9.648], [9.046, 2.986, 9.264], [3.63, 7.374, 16.163], [0.068, 7.423, 13.024], [9.714, 3.292, 12.608], [8.565, 0.58, 14.3], [3.559, 5.513, 10.982], [8.352, 8.29, 9.637], [6.025, 0.383, 11.026], [4.399, 2.02, 8.157], [7.486, 9.611, 6.103], [3.95, 1.846, 9.741], [5.217, 9.978, 12.086], [3.004, 0.667, 10.391], [7.221, 9.109, 13.511], [7.993, 0.663, 5.962], [10.472, 0.589, 6.346], [8.596, 8.468, 5.689], [5.882, 8.613, 12.639], [7.545, 5.797, 10.06], [9.773, 7.464, 6.244], [3.448, 8.718, 5.2], [9.188, 4.302, 8.374], [2.308, 0.535, 11.885], [3.411, 1.947, 6.859], [10.06, 6.706, 14.416], [0.634, 7.739, 5.355], [0.462, 3.043, 11.613], [2.069, 1.305, 7.517], [1.658, 9.558, 12.196], [10.208, 7.721, 15.617], [8.209, 10.293, 12.929], [2.857, 4.918, 12.346], [7.731, 3.172, 10.166], [2.666, 6.396, 6.152], [0.243, 10.16, 8.742], [9.581, 9.738, 12.324], [3.159, 3.221, 10.009], [1.445, 4.286, 11.872], [9.349, 5.873, 6.172], [6.018, 10.006, 9.688], [0.288, 8.687, 12.034], [0.182, 8.194, 10.494], [8.902, 1.745, 8.24], [5.31, 1.771, 10.651], [9.834, 4.478, 6.885], [5.456, 4.413, 9.449], [6.741, 4.426, 10.428], [10.404, 2.9, 10.115], [1.863, 9.152, 7.04], [10.144, 7.732, 7.821], [6.03, 9.548, 5.33], [9.42, 3.087, 6.08], [0.948, 4.583, 7.034], [9.185, 1.55, 6.64], [3.348, 5.159, 8.218], [7.05, 7.312, 9.971], [7.209, 9.273, 7.666], [2.166, 7.961, 5.926], [7.47, 0.618, 11.748], [9.93, 8.67, 9.14], [8.51, 6.028, 14.299], [1.078, 0.036, 7.402], [4.611, 9.432, 7.509], [5.838, 8.989, 8.464], [5.655, 7.423, 8.852], [5.473, 5.47, 14.634], [0.773, 5.611, 17.47], [2.005, 3.935, 23.283], [6.528, 7.642, 15.878], [6.148, 9.339, 17.589], [4.444, 0.426, 23.333], [10.056, 0.5, 18.005], [9.478, 3.237, 15.553], [2.041, 2.188, 21.326], [6.33, 0.377, 15.683], [2.004, 0.435, 23.28], [7.257, 7.429, 23.284], [1.12, 0.492, 19.57], [5.882, 3.929, 21.81], [0.634, 3.931, 21.808], [8.55, 5.678, 22.908], [0.857, 3.942, 19.701], [7.349, 1.935, 19.223], [3.479, 0.891, 15.853], [1.994, 5.582, 19.183], [2.918, 4.007, 15.815], [4.447, 3.928, 23.334], [5.882, 0.427, 21.811], [9.695, 0.431, 23.336], [6.823, 4.044, 16.56], [2.042, 9.179, 21.326], [8.813, 7.905, 18.99], [9.698, 3.93, 23.333], [8.712, 9.702, 16.924], [0.811, 7.332, 19.582], [10.013, 2.182, 21.518], [3.237, 7.208, 19.022], [0.663, 9.22, 17.749], [8.548, 9.178, 22.909], [10.018, 9.183, 21.52], [4.765, 2.178, 21.52], [7.4, 9.137, 19.296], [8.545, 1.852, 17.489], [7.292, 5.68, 21.324], [10.016, 5.68, 21.514], [3.819, 1.804, 18.488], [5.102, 3.856, 18.027], [0.808, 2.199, 17.533], [0.941, 3.914, 16.244], [8.547, 2.18, 22.91], [4.767, 9.177, 21.518], [7.293, 9.174, 21.327], [7.257, 3.932, 23.28], [2.006, 7.428, 23.277], [4.734, 0.473, 17.318], [2.043, 5.676, 21.321], [10.101, 7.338, 17.636], [7.43, 3.437, 14.076], [4.767, 5.677, 21.517], [0.631, 0.433, 21.81], [2.992, 4.115, 17.529], [3.456, 4.153, 19.465], [6.238, 3.658, 19.596], [2.033, 9.0, 19.202], [2.09, 2.382, 19.202], [9.698, 7.428, 23.33], [6.136, 0.444, 19.654], [0.634, 7.429, 21.805], [5.885, 7.427, 21.81], [3.298, 5.677, 22.906], [3.297, 2.179, 22.909], [4.447, 7.427, 23.334], [7.335, 2.251, 15.831], [3.298, 9.176, 22.908], [7.29, 2.178, 21.327], [7.254, 0.428, 23.28], [4.833, 7.671, 17.902], [0.293, 5.235, 14.628], [9.106, 4.192, 14.066], [3.778, 3.75, 13.044], [5.952, 7.742, 19.624], [8.789, 0.365, 19.517], [7.105, 5.867, 16.158], [8.55, 6.124, 17.066], [5.244, 2.56, 14.758], [4.805, 7.971, 13.583], [5.485, 5.815, 17.596], [3.382, 2.103, 14.573], [4.054, 6.696, 14.61], [1.491, 2.498, 14.704], [2.741, 6.085, 13.453], [7.253, 9.336, 15.947], [6.064, 2.042, 17.539], [3.642, 9.522, 18.17], [3.251, 1.001, 13.098], [6.259, 4.454, 11.949], [2.958, 8.103, 9.737], [10.522, 1.19, 14.359], [5.622, 3.979, 13.604]]}, "run_times": ["melt and quench of 2 cells with the learned potential PET-MAD, 64 runs (166 atoms): 3,304 to 5,383 s each on 4 vCPUs (AMD EPYC, Intel Xeon).", "r²SCAN relaxation, 123 runs (166 atoms): 114 to 1,283 s each on 16 vCPUs (AMD EPYC, Intel Xeon).", "HSE06 single point, 4 runs (166 atoms): 434 to 530 s each on 16 vCPUs (AMD EPYC)."]}